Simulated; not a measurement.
{"formula": "Mg3Zn9Ga2", "space_group": "Immm", "property": "relaxed structure and formation energy", "method": {"name": "r²SCAN", "program": "dft", "known_error": "On alloys and other crystals with few anions or none in our tests, it missed measured formation enthalpies by 0.05 eV per atom and volumes by 1.5% on average. Its competing phases and elements may have used any of our builds. Put on one zero, their energies agreed within 0.13 meV per atom in nine of ten, but about one magnetic run in fifty ended in another state."}, "notes": ["A learned potential took the relaxation's first steps, and DFT finished it. No distortion of lower symmetry was looked for, except any that an order of spins or orbitals brings, so the crystal may be unstable against one.", "The hull is built from a list of measured and predicted phases of these elements, in the same method. Most of those were relaxed by a learned potential and then loosely by DFT, which in a few left the potential's cell as it was.", "The states at the Fermi level are averaged over about 0.1 eV.", "A label such as Mg1 counts that element's sites, in the structure's order.", "The formation energy is relative to hcp Mg, hcp Zn and α-Ga.", "Our list of phases has no other structure of this formula, so none was compared."], "structure": {"cell": {"a": 4.105, "b": 9.879, "c": 11.265}, "sites": [["Mg", "2a", 0, 0, 0], ["Mg", "4i", 0, 0, 0.2798], ["Zn", "2d", 0.5, 0, 0.5], ["Zn", "8l", 0, 0.2795, 0.1558], ["Zn", "8l", 0, 0.3746, 0.3681], ["Ga", "4h", 0, 0.1628, 0.5]], "relaxed_in": "r²SCAN", "before_relaxation": {"source": "a calculated one from the Alexandria database", "space_group": "Immm", "cell": {"a": 4.18, "b": 10.116, "c": 11.296}, "sites": [["Mg", "2a", 0, 0, 0], ["Mg", "4i", 0, 0, 0.2798], ["Zn", "2d", 0.5, 0, 0.5], ["Zn", "8l", 0, 0.2781, 0.1558], ["Zn", "8l", 0, 0.3764, 0.3688], ["Ga", "4h", 0, 0.1623, 0.5]]}}, "values": {"formation_energy_eV_per_atom": -0.038, "energy_above_hull_meV_per_atom": 72, "cohesive_energy_eV_per_atom": 1.76, "band_gap_eV": 0.0, "states_at_fermi_level_per_eV_per_atom": 0.25, "unenhanced_sommerfeld_coefficient_mJ_per_K2_per_mol_of_atoms": 0.6, "density_g_per_cm3": 5.82, "volume_Å3_per_atom": 16.31, "magnetic_order": "none", "dimensions_of_bonding": 3, "is_polar": false, "nearest_neighbours_Å": {"Zn–Zn": 2.48, "Zn–Ga": 2.57, "Mg–Zn": 2.82}, "neighbours": {"Mg1": "12 Zn (8 at 2.82 and 4 at 3.27 Å) and 2 Mg at 3.15 Å", "Mg2": "12 Zn at 2.92 to 3.22 Å, 2 Ga at 2.96 Å and 1 Mg at 3.15 Å", "Zn1": "4 Ga at 2.61 Å, 4 Zn at 2.80 Å and 4 Mg at 3.22 Å", "Zn2": "6 Zn (3 at 2.57, 1 at 2.80 and 2 at 3.01 Å), 2 Ga at 2.76 Å and 4 Mg (2 at 3.08, 1 at 3.09 and 1 at 3.27 Å)", "Zn3": "5 Zn (1 at 2.48, 3 at 2.57 and 1 at 2.97 Å), 1 Ga at 2.57 Å and 4 Mg (2 at 2.82 and 2 at 2.92 Å)", "Ga": "8 Zn (2 at 2.57, 2 at 2.61 and 4 at 2.76 Å) and 2 Mg at 2.96 Å"}, "shortest_distances_of_other_pairs_Å": {"Ga–Ga": 3.22}, "lowest_mixture_of_other_formulas": [{"formula": "Mg2Zn11", "space_group": "Pm-3", "share_of_atoms": 0.61, "formation_energy_eV_per_atom": -0.084, "structure_is_from": "the Materials Project"}, {"formula": "Mg2Ga5", "space_group": "I4/mmm", "share_of_atoms": 0.2, "formation_energy_eV_per_atom": -0.137, "structure_is_from": "the Materials Project"}, {"formula": "MgZn2", "space_group": "P6_3/mmc", "share_of_atoms": 0.19, "formation_energy_eV_per_atom": -0.165, "structure_is_from": "the Materials Project"}], "energy_above_that_mixture_meV_per_atom": 72}, "notes_on_the_results": {"notes": ["No lower state came from starting with parallel spins."]}, "run_times": {"relaxation_and_ground_state": ["The learned potential PET-MAD, first guess at the structure, which DFT may not use (14 atoms): 13 s on 4 vCPUs (AMD EPYC).", "r²SCAN single point, 4 runs (14 atoms): from 13 s (135 k-points, light settings) to 24 s (135 k-points, spin-polarised, light settings) on 4 vCPUs (AMD EPYC), summing to 76 s.", "r²SCAN single point (14 atoms, 375 k-points): 10 s on 16 vCPUs (AMD EPYC).", "r²SCAN relaxation, 2 runs (14 atoms): 20 s (160 k-points, 8 steps) and 35 s (375 k-points, 12 steps) on 16 vCPUs (AMD EPYC).", "r²SCAN single point with band energies (14 atoms, 192 k-points, bands at 204 k-points): 16 s on 16 vCPUs (AMD EPYC).", "Together these used 28 vCPU-minutes."]}}